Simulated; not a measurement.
{"formula": "Ba5Mg4Ag4", "space_group": "I4/m", "property": "electric field gradients and quadrupole couplings", "method": {"name": "r²SCAN", "program": "dft", "known_error": "In our tests on 74 crystals, 83 quadrupole couplings of various elements lay typically 10% from the measured ones, and within 25% four times in five, though small ones can be far off."}, "notes": ["The gradients are for atoms at rest. Vzz is the tensor's principal value of largest size. A coupling is the size of eQVzz/h, for the isotope's tabulated quadrupole moment Q (Stone, IAEA, INDC(NDS)-0833, 2021). A site's number counts its element's sites in the structure's order."], "caution": "Some of these results are doubtful; see the notes after them.", "values": {"sites": {"Ba1": {"Vzz_1e21_V_per_m2": 7.46, "asymmetry": 0.0, "isotope": "137Ba", "quadrupole_coupling_size_MHz": 42.6, "highest_NQR_line_MHz": 21.3}, "Ba2": {"Vzz_1e21_V_per_m2": 9.91, "asymmetry": 0.66, "isotope": "137Ba", "quadrupole_coupling_size_MHz": 56.5, "highest_NQR_line_MHz": 30.2}, "Mg": {"Vzz_1e21_V_per_m2": 0.59, "asymmetry": 0.9, "Vzz_axis": "at right angles to c", "isotope": "25Mg", "quadrupole_coupling_size_MHz": 2.84, "highest_NQR_line_MHz": 0.765}, "Ag": {"Vzz_1e21_V_per_m2": 6.13, "asymmetry": 0.3}}}, "structure": {"cell": {"a": 13.175, "c": 4.893}, "sites": [["Ba", "2a", 0, 0, 0], ["Ba", "8h", 0.2932, 0.3676, 0], ["Mg", "8h", 0.0976, 0.5666, 0], ["Ag", "8h", 0.051, 0.2771, 0]], "relaxed_in": "r²SCAN", "starting_structure": "a calculated one from the Alexandria database"}, "ground_state": {"method": "r²SCAN", "program": "dft", "energy_above_hull_meV_per_atom": 34, "magnetic_order": "none"}, "notes_on_the_results": {"notes": ["At Mg, a coarser mesh of k-points changes the gradient by 6%.", "At Ba1, Ba2 and Ag, a coarser mesh of k-points may change the gradient by up to a quarter, or by 0.04 × 10²¹ V/m² where it is small.", "Where the asymmetry is near 1, Vzz's sign and axis say little."]}, "run_times": {"this_property": ["r²SCAN single point with electric field gradients, 2 runs (13 atoms): 16 s (320 k-points) and 21 s (648 k-points) on 16 vCPUs (AMD EPYC)."]}}